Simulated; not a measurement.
{"material": "amorphous Si₀.₆La₀.₄O₁.₈ on 4H-SiC", "family": "amorphous insulators on GaN and silicon carbide", "design": {"channel": "4H-SiC", "host": "Si", "guest": "La", "share": 0.4, "nitrogen": 0}, "what": "one cell of amorphous Si₀.₆La₀.₄O₁.₈", "formula": "La16O72Si24", "method": "Quenched from the melt with the learned potential PET-MAD, which also gave the vibrations, and relaxed with its cell in r²SCAN (our DFT code). The gap with vibrations is from one snapshot, so its difference from the gap at rest is noisy. A gap is at Γ. It passes over one filled level for every 20 anions, and up to as many empty ones that are spread over fewer than ten atoms. The optical permittivity is from r²SCAN in VASP.", "check_against_measurements": {"summary": "Barriers for holes were compared with 18 photoemission values from three groups, mostly of simple oxides on GaN. A change of insulator within one group's values was 0.63 eV off, against 1.03 eV for predicting no change, but among the metal oxides alone it was hardly better than predicting no change. Barriers for electrons failed the same check (1.6 eV off, no better than no change), and oxynitrides, the interface's own dipole and the other properties are unchecked.", "properties": {"barrier for holes": {"bar": "missed, with an error in a change of 0.63 eV, where 0.5 was allowed and predicting no change gives 1.03", "least_change_taken_as_resolved": "0.65 eV"}}, "failed": {"barrier for electrons": "an error in a change of 1.63 eV, against a bar of 0.50 and 1.60 for predicting no change"}}, "known_limit": "Against 12 measured cases on GaN and SiC, ten of this method's conduction edges were within about 0.8 eV, as often high as low. MgO's was about 3 eV too low, and that of an oxide of Al and Ti 1.5 eV too high. So a change in the barrier for electrons between insulators was no better than predicting none.", "caveats": ["By our own rule, a cell is partly crystallised if its cations' strongest Bragg peak is over half a perfect crystal's. Glassy ones have 0.15 to 0.4 of it, and some lie between.", "The hybrid's gaps of these glasses can miss those of real films by about 2 eV either way. Silica's is 9.9 eV against a measured 8.9 (Afanas'ev and Stesmans, 2000), and MgO's barriers on GaN are 2.3 eV for holes and 0.1 for electrons, against a measured 1.2 and 2.8 (Supardan and colleagues, 2019)."], "quench_ps": 14.1, "partly_crystallised": false, "density_g_cm3": 4.022, "optical_permittivity_zz": 2.896, "gap_ev": {"r2scan": 4.66, "hse06": 5.928, "dielectric_dependent_pbe0": 7.573, "dielectric_dependent_pbe0_with_vibrations": 7.273}, "cations": {"La": {"anions_around": 7.0, "median_bond_angstrom": 2.494}, "Si": {"anions_around": 4.0, "median_bond_angstrom": 1.629}}, "largest_force_left_ev_angstrom": 0.05, "structure_from_learned_potential": {"lattice_angstrom": [[11.818, 0.0, 0.0], [0.0, 11.818, 0.0], [0.0, 0.0, 11.818]], "sites_fractional": [["O", 0.5864, 0.3365, 0.0892], ["O", 0.1706, 0.315, 0.7947], ["O", 0.729, 0.9342, 0.8249], ["O", 0.4862, 0.2093, 0.6168], ["Si", 0.2559, 0.9394, 0.7954], ["Si", 0.5712, 0.9863, 0.3311], ["La", 0.7304, 0.6708, 0.0045], ["Si", 0.3834, 0.543, 0.4418], ["O", 0.3546, 0.4553, 0.9184], ["O", 0.7252, 0.8387, 0.1433], ["O", 0.1162, 0.0864, 0.2686], ["Si", 0.2533, 0.0668, 0.2643], ["O", 0.5851, 0.124, 0.3297], ["O", 0.919, 0.0472, 0.7691], ["O", 0.8207, 0.1751, 0.316], ["Si", 0.9962, 0.5205, 0.6751], ["La", 0.6724, 0.5138, 0.363], ["O", 0.4395, 0.6692, 0.4332], ["O", 0.9255, 0.6138, 0.3177], ["La", 0.264, 0.092, 0.5549], ["O", 0.3396, 0.6414, 0.0494], ["La", 0.1932, 0.4888, 0.1651], ["O", 0.277, 0.9307, 0.2723], ["Si", 0.6532, 0.3758, 0.7929], ["O", 0.3412, 0.207, 0.9565], ["O", 0.7825, 0.2658, 0.0074], ["Si", 0.9675, 0.4836, 0.3546], ["O", 0.0334, 0.3925, 0.631], ["O", 0.5144, 0.4825, 0.2319], ["O", 0.4922, 0.9345, 0.4261], ["O", 0.2695, 0.0759, 0.7727], ["O", 0.7054, 0.9466, 0.3353], ["O", 0.5099, 0.9883, 0.7884], ["La", 0.4434, 0.3067, 0.3169], ["O", 0.1798, 0.7243, 0.4575], ["O", 0.2892, 0.8795, 0.6743], ["O", 0.9029, 0.826, 0.7401], ["O", 0.0935, 0.6095, 0.6261], ["O", 0.0768, 0.1799, 0.6437], ["Si", 0.6993, 0.2032, 0.3645], ["Si", 0.8673, 0.9311, 0.8201], ["Si", 0.6184, 0.2004, 0.6172], ["O", 0.1206, 0.9164, 0.8159], ["Si", 0.9953, 0.5414, 0.9435], ["O", 0.9876, 0.0967, 0.0289], ["O", 0.5418, 0.5443, 0.0094], ["O", 0.2839, 0.543, 0.5394], ["O", 0.9396, 0.7639, 0.4986], ["Si", 0.5872, 0.4716, 0.1194], ["O", 0.5288, 0.9453, 0.2035], ["Si", 0.5559, 0.6082, 0.7672], ["La", 0.3648, 0.7287, 0.2564], ["Si", 0.4121, 0.571, 0.9574], ["O", 0.1785, 0.7105, 0.1953], ["O", 0.9414, 0.4209, 0.9909], ["O", 0.8583, 0.4266, 0.4089], ["O", 0.0149, 0.5253, 0.8096], ["Si", 0.5843, 0.8351, 0.1379], ["La", 0.8822, 0.1966, 0.6455], ["O", 0.8973, 0.9066, 0.9536], ["Si", 0.1615, 0.5973, 0.5035], ["Si", 0.7941, 0.9064, 0.2408], ["O", 0.556, 0.4667, 0.7647], ["La", 0.0801, 0.8313, 0.6283], ["O", 0.0557, 0.8911, 0.1078], ["O", 0.1446, 0.2576, 0.0618], ["O", 0.1289, 0.9655, 0.4992], ["Si", 0.1369, 0.3046, 0.662], ["O", 0.9177, 0.2689, 0.8245], ["O", 0.3124, 0.5282, 0.3229], ["O", 0.3267, 0.332, 0.1575], ["Si", 0.6321, 0.973, 0.735], ["La", 0.4551, 0.8101, 0.5759], ["O", 0.5548, 0.84, 0.0077], ["O", 0.0832, 0.5134, 0.4283], ["La", 0.0973, 0.8616, 0.3188], ["O", 0.6743, 0.6522, 0.819], ["O", 0.3052, 0.1096, 0.1411], ["O", 0.6874, 0.3107, 0.6765], ["Si", 0.644, 0.2444, 0.0061], ["La", 0.9779, 0.2124, 0.1968], ["Si", 0.8709, 0.7165, 0.3922], ["La", 0.7666, 0.7182, 0.6402], ["La", 0.3701, 0.3123, 0.7888], ["La", 0.4557, 0.0147, 0.9755], ["O", 0.871, 0.9956, 0.1717], ["O", 0.1151, 0.5654, 0.002], ["O", 0.7438, 0.6896, 0.4318], ["O", 0.6789, 0.0978, 0.6895], ["La", 0.1663, 0.762, 0.005], ["O", 0.552, 0.7209, 0.2003], ["O", 0.9138, 0.6464, 0.9694], ["Si", 0.9554, 0.9692, 0.0613], ["O", 0.6089, 0.1204, 0.034], ["O", 0.8831, 0.8212, 0.2993], ["O", 0.0207, 0.4116, 0.2485], ["O", 0.6456, 0.3233, 0.3337], ["La", 0.0941, 0.1447, 0.8704], ["O", 0.7118, 0.5233, 0.1432], ["O", 0.3155, 0.1407, 0.363], ["O", 0.2552, 0.2957, 0.5961], ["O", 0.3098, 0.8905, 0.9121], ["Si", 0.8559, 0.3429, 0.919], ["O", 0.4782, 0.4467, 0.4568], ["O", 0.5555, 0.6526, 0.6396], ["Si", 0.2784, 0.2327, 0.0758], ["O", 0.7003, 0.1908, 0.5045], ["O", 0.6332, 0.882, 0.6327], ["O", 0.4457, 0.6438, 0.8415], ["O", 0.8722, 0.5539, 0.6389], ["O", 0.7623, 0.4267, 0.8571], ["O", 0.5968, 0.2808, 0.8762]]}, "structure_after_r2scan": {"lattice_angstrom": [[12.026, 0.091, 0.44], [0.091, 11.783, -0.313], [0.44, -0.313, 11.82]], "sites_fractional": [["O", 0.5818, 0.3241, 0.0922], ["O", 0.1769, 0.3138, 0.8], ["O", 0.7278, 0.9342, 0.824], ["O", 0.5096, 0.2161, 0.6393], ["Si", 0.2602, 0.9446, 0.7893], ["Si", 0.5634, 0.0018, 0.3465], ["La", 0.7235, 0.6614, 0.0019], ["Si", 0.3607, 0.5557, 0.4359], ["O", 0.3515, 0.4435, 0.9398], ["O", 0.7203, 0.8319, 0.1572], ["O", 0.1138, 0.0974, 0.2708], ["Si", 0.2483, 0.0714, 0.2653], ["O", 0.5835, 0.1379, 0.3324], ["O", 0.9241, 0.0254, 0.7551], ["O", 0.816, 0.1941, 0.3009], ["Si", 0.0008, 0.5159, 0.6811], ["La", 0.6582, 0.5285, 0.35], ["O", 0.4141, 0.6832, 0.4441], ["O", 0.9454, 0.6413, 0.3065], ["La", 0.2676, 0.0772, 0.5431], ["O", 0.341, 0.6405, 0.0548], ["La", 0.216, 0.481, 0.1393], ["O", 0.2688, 0.938, 0.2897], ["Si", 0.6656, 0.3719, 0.7951], ["O", 0.3714, 0.1888, 0.9597], ["O", 0.7792, 0.2615, 0.0002], ["Si", 0.9675, 0.5051, 0.3328], ["O", 0.0626, 0.3962, 0.6307], ["O", 0.5032, 0.4808, 0.2285], ["O", 0.4823, 0.9673, 0.4517], ["O", 0.2767, 0.0809, 0.7708], ["O", 0.6936, 0.9572, 0.3468], ["O", 0.5189, 0.9677, 0.7708], ["La", 0.4421, 0.3084, 0.318], ["O", 0.157, 0.7291, 0.4506], ["O", 0.2928, 0.8834, 0.6621], ["O", 0.9014, 0.8051, 0.7528], ["O", 0.0723, 0.6222, 0.6253], ["O", 0.0882, 0.1797, 0.6486], ["Si", 0.6972, 0.2154, 0.3657], ["Si", 0.8635, 0.9226, 0.822], ["Si", 0.6385, 0.1963, 0.622], ["O", 0.1256, 0.9292, 0.8163], ["Si", 0.9947, 0.5389, 0.9499], ["O", 0.9811, 0.1043, 0.0344], ["O", 0.54, 0.5313, 0.0063], ["O", 0.2547, 0.5457, 0.5289], ["O", 0.9276, 0.7762, 0.5022], ["Si", 0.5804, 0.4623, 0.1146], ["O", 0.5241, 0.9463, 0.2244], ["Si", 0.5594, 0.5994, 0.7641], ["La", 0.3515, 0.7386, 0.2632], ["Si", 0.4145, 0.5604, 0.9611], ["O", 0.1783, 0.7393, 0.1901], ["O", 0.9422, 0.4145, 0.9876], ["O", 0.8484, 0.4558, 0.3676], ["O", 0.0212, 0.5273, 0.814], ["Si", 0.5818, 0.8304, 0.1594], ["La", 0.8982, 0.1737, 0.6424], ["O", 0.888, 0.9172, 0.9549], ["Si", 0.1383, 0.6037, 0.4964], ["Si", 0.7842, 0.9117, 0.2472], ["O", 0.5716, 0.4585, 0.7597], ["La", 0.072, 0.8407, 0.6309], ["O", 0.0445, 0.8983, 0.1005], ["O", 0.1619, 0.2443, 0.0492], ["O", 0.1131, 0.9735, 0.5046], ["Si", 0.1526, 0.3021, 0.6667], ["O", 0.9201, 0.2618, 0.8179], ["O", 0.3005, 0.548, 0.314], ["O", 0.326, 0.3143, 0.1626], ["Si", 0.6472, 0.9635, 0.7243], ["La", 0.4751, 0.8153, 0.5847], ["O", 0.5547, 0.8256, 0.0295], ["O", 0.0613, 0.5175, 0.4274], ["La", 0.0838, 0.873, 0.3185], ["O", 0.6685, 0.6508, 0.8187], ["O", 0.3044, 0.0917, 0.1359], ["O", 0.7153, 0.2991, 0.681], ["Si", 0.6449, 0.2351, 0.9984], ["La", 0.9839, 0.2293, 0.1997], ["Si", 0.8695, 0.7304, 0.3912], ["La", 0.7781, 0.6972, 0.6407], ["La", 0.3762, 0.2892, 0.7929], ["La", 0.4687, 0.9949, 0.9687], ["O", 0.8551, 0.9987, 0.1729], ["O", 0.1095, 0.5678, 0.006], ["O", 0.7469, 0.6895, 0.4299], ["O", 0.6925, 0.0872, 0.6817], ["La", 0.168, 0.7649, 0.0064], ["O", 0.5473, 0.7207, 0.2246], ["O", 0.9062, 0.6399, 0.9829], ["Si", 0.9455, 0.9769, 0.062], ["O", 0.613, 0.1086, 0.0153], ["O", 0.8742, 0.84, 0.3092], ["O", 0.0353, 0.4283, 0.2293], ["O", 0.6379, 0.3362, 0.3568], ["La", 0.091, 0.1454, 0.8685], ["O", 0.7009, 0.516, 0.1347], ["O", 0.3103, 0.15, 0.3581], ["O", 0.2727, 0.2791, 0.5993], ["O", 0.3133, 0.8915, 0.8978], ["Si", 0.8555, 0.3401, 0.9175], ["O", 0.4537, 0.46, 0.4486], ["O", 0.5617, 0.6456, 0.6392], ["Si", 0.2897, 0.2145, 0.0732], ["O", 0.7095, 0.1846, 0.499], ["O", 0.6625, 0.8688, 0.621], ["O", 0.4446, 0.6263, 0.8434], ["O", 0.8748, 0.5273, 0.6528], ["O", 0.7653, 0.4272, 0.8641], ["O", 0.6044, 0.2793, 0.875]]}, "run_times": ["r²SCAN and HSE06 on the channel's crystal in our DFT code (8 atoms): 8 s on 16 vCPUs (Intel Xeon).", "melt, quench and vibrations of the glass with PET-MAD, 6 runs (112 atoms): 1,949 to 2,708 s each on 4 vCPUs (AMD EPYC).", "r²SCAN relaxation of the glass in our DFT code, 6 runs (112 atoms): 209 to 543 s each on 16 vCPUs (AMD EPYC).", "levels of the glass in our DFT code, once with HSE06 and twice with dielectric-dependent PBE0, 6 runs (112 atoms): 307 to 638 s each on 16 vCPUs (AMD EPYC).", "melt and quench of the insulator on the channel with PET-MAD, 10 runs (278 atoms): 649 to 1,363 s each on 16 vCPUs (AMD EPYC, Intel Xeon).", "r²SCAN relaxation of the stack in our DFT code, 10 runs (374 atoms): 213 to 959 s each on 16 vCPUs (AMD EPYC, Intel Xeon)."]}